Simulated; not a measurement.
{"formula": "NbAl3", "space_group": "I4/mmm", "property": "core-level binding energy in X-ray photoemission", "of": {"line": "Al 2p3/2"}, "method": {"name": "HSE06 without the valence electrons' spin–orbit coupling, with a core electron lifted to the Fermi level on one atom in a supercell of 36 atoms, and the valence electrons relaxed (ΔSCF)", "program": "dft", "known_error": "In our tests without moments, this calculation in HSE06 missed 25 measured lines of B to Ti by 0.45 eV on average, mostly on the low side."}, "notes": ["The sites of Al are numbered as the structure lists them, and a value without a site is the mean over its atoms.", "The energies are the calculation's own, with no measured line to set their scale. In the supercell, the DFT code's search for a lower state of the electrons was off. Satellites, vibrations and surfaces are left out."], "caution": "Some of these results are doubtful; see the notes after them.", "structure": {"cell": {"a": 3.834, "c": 8.578}, "sites": [["Nb", "2a", 0, 0, 0], ["Al", "2b", 0, 0, 0.5], ["Al", "4d", 0, 0.5, 0.25]], "relaxed_in": "r²SCAN", "starting_structure": "a calculated one from the Materials Project"}, "values": {"binding_energy_from_the_fermi_level_eV": 72.63, "binding_energy_from_the_fermi_level_by_site_eV": {"Al1": 72.76, "Al2": 72.56}, "counted_from": "the Fermi level"}, "ground_state": {"method": "r²SCAN", "program": "dft", "energy_above_hull_meV_per_atom": 0, "magnetic_order": "none"}, "notes_on_the_results": {"notes": ["The crystal has few states at the Fermi level, so the lifted electron may raise that level in the supercell, and the energy with it. In r²SCAN such crystals' lines lay up to 0.8 eV above those with the electron taken out.", "The same calculation in plain r²SCAN gives a mean of 74.13 eV. Part of that difference is the core's own, and alike in all of the element's crystals.", "The energies include −0.05 eV, by which a finer search of the k-points moves their zero in the ground state's own functional."]}, "run_times": {"this_property": ["HSE06 single point (4 atoms, 432 k-points): 22 s on 16 vCPUs (AMD EPYC).", "HSE06 ΔSCF core-level binding energy from a ground state and a spin-polarised core-hole run, 2 runs (36 atoms, 45 k-points): 9.6 to 12 min each on 16 vCPUs (AMD EPYC).", "r²SCAN single point (4 atoms, 405 k-points): 9 s on 4 vCPUs (AMD EPYC).", "r²SCAN ΔSCF core-level binding energy from a ground state and a spin-polarised core-hole run, 2 runs (36 atoms, 45 k-points): 17 to 33 s each on 16 vCPUs (AMD EPYC).", "Together these used 6.1 vCPU-hours."]}}